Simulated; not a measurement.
{"formula": "Sc4PTe2S", "space_group": "P2/m", "property": "plasma frequency and Fermi velocity", "method": {"name": "r²SCAN", "program": "The DFT code and BoltzTraP2 26.3.1", "known_error": "In our tests on 28 metals, its plasma frequencies missed the measured ones by 13% in the median and were mostly too high, most of all in the magnets Fe and FeSn, at 1.7 and 2.6 times the measured."}, "notes": ["BoltzTraP2 interpolated the bands from 871 irreducible k-points. The sums over the Fermi surface are at 300 K, without spin–orbit coupling. The plasma frequency is Drude's, unscreened. All electrons are taken to have one mean free path λ, which isn't calculated. Correlations that make electrons heavier are left out."], "values": {"plasma_frequency_eV": 3.16, "rms_fermi_velocity_1e5_m_per_s": 4.33, "resistivity_times_mean_free_path_1e-16_ohm_m2": 22.5, "lowest_plasma_frequency_eV": 1.91, "highest_plasma_frequency_eV": 3.75, "resistivity_times_mean_free_path_along_best_axis_1e-16_ohm_m2": 16.5, "resistivity_times_mean_free_path_along_worst_axis_1e-16_ohm_m2": 54.5}, "structure": {"cell": {"a": 6.727, "b": 3.886, "c": 6.986, "beta": 108.72}, "sites": [["Sc", "2m", 0.2614, 0, 0.7975], ["Sc", "2n", 0.2297, 0.5, 0.2031], ["P", "1a", 0, 0, 0], ["Te", "1f", 0, 0.5, 0.5], ["Te", "1g", 0.5, 0, 0.5], ["S", "1e", 0.5, 0.5, 0]], "relaxed_in": "r²SCAN", "starting_structure": "a calculated one from the Alexandria database"}, "ground_state": {"method": "r²SCAN", "program": "dft", "energy_above_hull_meV_per_atom": 36, "magnetic_order": "none"}, "notes_on_the_results": {"notes": ["The plasma frequency is 3.75 eV along a, 3.50 along b and 1.91 normal to the ab plane, with a root mean square of 3.16. On their own k-mesh, these sums have 0.44 states per eV and atom at the Fermi level.", "The resistivity times λ is 16.5 × 10⁻¹⁶ Ω m² along a, 18.3 along b and 54.5 normal to the ab plane, with a harmonic mean of 22.5."]}, "run_times": {"this_property": ["r²SCAN single point with band energies, 5 runs (8 atoms, 250 k-points): from 8 s (bands at 126 k-points) to 20 s (bands at 871 k-points) on 16 vCPUs (AMD EPYC), summing to 66 s.", "BoltzTraP2, band interpolation and Boltzmann transport, 3 runs (8 atoms, 4 bands): from 3 s (126 irreducible k-points) to 5 s (871 irreducible k-points) on 4 vCPUs (AMD EPYC), summing to 12 s.", "Together these used 18 vCPU-minutes."]}}